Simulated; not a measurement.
{"material": "amorphous Si₃N₄ on InAlAs₂", "family": "amorphous insulators on silicon, germanium and other cubic channels", "design": {"channel": "InAlAs2", "host": "Si", "guest": "Si", "share": 0.5, "nitrogen": 1}, "what": "one periodic stack of amorphous Si₃N₄ and InAlAs₂(001), with two interfaces", "formula": "Al24In24As40N116Si81", "method": "A stack is periodic, with two abrupt interfaces on InAlAs₂(001), and has no native oxide, interlayer, hydrogen or fixed charge. Both of the channel's faces end in Al and In. The insulator has just enough extra anions to take the electrons of the faces' cut bonds. The channel is an unstrained, ordered cell of eight atoms, and not a random alloy. The insulator was melted and quenched between the faces by the learned potential PET-MAD, with every mass set to 25 u, under restraints that keep the channel whole, its back bonds free of anions, the anions apart and the film unpolarised. Then r²SCAN relaxed it for up to about eight steps at one k-point, with the channel's inner planes held, and lined up the two sides by the potentials at their atoms. The insulator's edges are medians over 4 cells of the glass alone, which PET-MAD quenched and r²SCAN relaxed. They are from PBE0 with 1/ε∞ of exact exchange, in one snapshot of PET-MAD's zero-point and 300 K vibrations. The channel's edges are HSE06's at r²SCAN's lattice, with the valence edge raised as spin–orbit coupling raises r²SCAN's. The code is our DFT code, but for the channel's lattice and spin–orbit shift and the glass's ε∞, which are VASP's.", "check_against_measurements": {"summary": "This method failed its check, against internal photoemission from one group on 12 channels and photoemission from seven groups on silicon. Between channels, a change in the insulator's conduction edge over the channel's valence edge was 0.68 eV off (root mean square), where 0.5 was allowed and predicting no change gives 0.70. A change of insulator was 0.69 eV off for electrons, against 0.64, and 0.87 for holes, against 0.92. Without silica, both were about twice as far off as predicting no change. Against internal photoemission, the conduction edges of insulators other than silica lay 0.5 eV too low on silicon, on average, and 0.5 eV too high on germanium. Barriers for holes were 0.7 eV too high on average, and Al₂O₃'s and HfO₂'s on silicon 0.9 to 2.3 eV too high. Nine of the alloy channels weren't compared, SiGe among them. The channel's gap, which the barrier for electrons subtracts, is unchecked, as are the density, the permittivity and the bonds.", "properties": {}}, "caveats": ["The potential feels no long-range field, and it sets where the ions near the interface end up, and so the interface's dipole. Melting eight pairs again in r²SCAN moved their mean barriers by up to 0.7 eV, and the standard errors leave that out.", "A stack has a gap if r²SCAN gives it over 0.3 eV at its one k-point. The others are averaged in, and the mean is unsound if they are the majority.", "By our own rule, a cell is partly crystallised if its cations' strongest Bragg peak is over half a perfect crystal's. Glassy ones have 0.15 to 0.4 of it, and some lie between.", "The hybrid's gaps of these glasses can miss those of real films by about 2 eV either way. Silica's is 9.9 eV against a measured 8.9 (Afanas'ev and Stesmans, 2000)."], "this_stack": {"electron_barrier_ev": null, "hole_barrier_ev": null, "r2scan_gap_at_one_k_point_ev": 0.054}, "mean_of_all_stacks": {"electron_barrier_ev": null, "hole_barrier_ev": null, "percent_with_a_gap": 30.0}, "partly_crystallised": false, "strongest_bragg_peak_of_the_cations": 0.184, "mean_atom_of_the_channel_faces": {"bonds_to_insulator_anions": 1.875, "bonds_to_insulator_cations": 0.438, "bonds_along_the_face": 0.0, "share_with_under_four_bonds": 0.125}, "largest_force_left_ev_angstrom": 0.125, "quench_ps": 13.8, "structure_from_learned_potential": {"lattice_angstrom": [[11.771, 0.0, 0.0], [0.0, 11.771, 0.0], [0.0, 0.0, 32.984]], "sites_fractional": [["Al", 0.9952, 0.9789, 0.4431], ["In", 0.1835, 0.2346, 0.4414], ["Al", 0.9576, 0.5214, 0.4406], ["In", 0.271, 0.7596, 0.4602], ["Al", 0.476, 0.0017, 0.4634], ["In", 0.7915, 0.2691, 0.4476], ["Al", 0.5282, 0.5438, 0.4331], ["In", 0.7135, 0.7613, 0.4357], ["As", 0.0886, 0.3875, 0.3939], ["As", 0.3676, 0.1258, 0.4092], ["As", 0.1222, 0.8541, 0.4061], ["As", 0.3665, 0.6273, 0.4007], ["As", 0.6164, 0.3672, 0.4073], ["As", 0.8835, 0.1147, 0.399], ["As", 0.5809, 0.8953, 0.3949], ["As", 0.8621, 0.6444, 0.3955], ["Al", 0.994, 0.245, 0.3548], ["In", 0.2496, 0.9978, 0.3595], ["Al", 0.0024, 0.7506, 0.356], ["In", 0.2448, 0.4918, 0.3559], ["Al", 0.4907, 0.2438, 0.3606], ["In", 0.7422, 0.9931, 0.3562], ["Al", 0.4931, 0.7487, 0.3562], ["In", 0.743, 0.4916, 0.356], ["As", 0.1142, 0.125, 0.3123], ["As", 0.3858, 0.375, 0.3123], ["As", 0.1142, 0.625, 0.3123], ["As", 0.3858, 0.875, 0.3123], ["As", 0.6142, 0.125, 0.3123], ["As", 0.8858, 0.375, 0.3123], ["As", 0.6142, 0.625, 0.3123], ["As", 0.8858, 0.875, 0.3123], ["Al", 0.0, 0.0, 0.2677], ["In", 0.25, 0.25, 0.2677], ["Al", 0.0, 0.5, 0.2677], ["In", 0.25, 0.75, 0.2677], ["Al", 0.5, 0.0, 0.2677], ["In", 0.75, 0.25, 0.2677], ["Al", 0.5, 0.5, 0.2677], ["In", 0.75, 0.75, 0.2677], ["As", 0.1142, 0.375, 0.223], ["As", 0.3858, 0.125, 0.223], ["As", 0.1142, 0.875, 0.223], ["As", 0.3858, 0.625, 0.223], ["As", 0.6142, 0.375, 0.223], ["As", 0.8858, 0.125, 0.223], ["As", 0.6142, 0.875, 0.223], ["As", 0.8858, 0.625, 0.223], ["Al", 0.0, 0.25, 0.1784], ["In", 0.25, 0.0, 0.1784], ["Al", 0.0, 0.75, 0.1784], ["In", 0.25, 0.5, 0.1784], ["Al", 0.5, 0.25, 0.1784], ["In", 0.75, 0.0, 0.1784], ["Al", 0.5, 0.75, 0.1784], ["In", 0.75, 0.5, 0.1784], ["As", 0.1142, 0.125, 0.1338], ["As", 0.3858, 0.375, 0.1338], ["As", 0.1142, 0.625, 0.1338], ["As", 0.3858, 0.875, 0.1338], ["As", 0.6142, 0.125, 0.1338], ["As", 0.8858, 0.375, 0.1338], ["As", 0.6142, 0.625, 0.1338], ["As", 0.8858, 0.875, 0.1338], ["Al", 0.9995, 0.005, 0.0894], ["In", 0.2632, 0.2377, 0.0899], ["Al", 0.0086, 0.4973, 0.0898], ["In", 0.2674, 0.7379, 0.089], ["Al", 0.5042, 0.9918, 0.0881], ["In", 0.7561, 0.2422, 0.0888], ["Al", 0.5084, 0.4964, 0.0877], ["In", 0.7553, 0.7439, 0.0898], ["As", 0.1364, 0.369, 0.0472], ["As", 0.3931, 0.1135, 0.0395], ["As", 0.1307, 0.8802, 0.049], ["As", 0.4168, 0.636, 0.0397], ["As", 0.6128, 0.361, 0.0444], ["As", 0.9128, 0.1405, 0.0408], ["As", 0.6291, 0.8738, 0.0423], ["As", 0.9024, 0.6327, 0.0474], ["Al", 0.029, 0.2962, 0.9888], ["In", 0.2456, 0.9984, 0.9968], ["Al", 0.0492, 0.7506, 0.0019], ["In", 0.2628, 0.5085, 0.0071], ["Al", 0.5266, 0.2106, 0.9923], ["In", 0.7549, 0.0256, 0.0063], ["Al", 0.5562, 0.7516, 0.9871], ["In", 0.8119, 0.4466, 0.0167], ["Si", 0.484, 0.3485, 0.6526], ["Si", 0.6274, 0.859, 0.5677], ["Si", 0.8622, 0.1638, 0.7932], ["N", 0.0554, 0.2106, 0.9442], ["N", 0.2068, 0.5731, 0.6482], ["Si", 0.2376, 0.4953, 0.7413], ["Si", 0.7454, 0.563, 0.9409], ["Si", 0.1197, 0.5463, 0.8617], ["N", 0.2569, 0.7553, 0.8198], ["N", 0.835, 0.0521, 0.6664], ["Si", 0.8897, 0.7831, 0.9419], ["N", 0.4726, 0.2259, 0.8512], ["N", 0.4406, 0.9962, 0.7108], ["N", 0.2726, 0.5039, 0.79], ["N", 0.0734, 0.0834, 0.4746], ["N", 0.8754, 0.6401, 0.9463], ["Si", 0.2846, 0.0141, 0.7848], ["N", 0.3024, 0.8046, 0.6754], ["Si", 0.393, 0.8117, 0.8202], ["N", 0.8525, 0.7691, 0.8188], ["N", 0.1828, 0.0565, 0.8182], ["Si", 0.6565, 0.4497, 0.5716], ["N", 0.6199, 0.0084, 0.7614], ["N", 0.498, 0.3259, 0.7722], ["N", 0.8841, 0.849, 0.6641], ["Si", 0.4562, 0.3704, 0.7256], ["Si", 0.6076, 0.1557, 0.9261], ["N", 0.533, 0.97, 0.5612], ["N", 0.8796, 0.216, 0.5915], ["N", 0.4993, 0.8215, 0.9371], ["Si", 0.5512, 0.9014, 0.8931], ["Si", 0.1753, 0.9762, 0.6077], ["N", 0.8828, 0.9689, 0.5876], ["N", 0.0583, 0.6511, 0.8297], ["N", 0.7811, 0.3807, 0.5611], ["Si", 0.5657, 0.0255, 0.6849], ["Si", 0.8756, 0.4309, 0.6685], ["Si", 0.2844, 0.2215, 0.6817], ["Si", 0.578, 0.7009, 0.9105], ["N", 0.9117, 0.6049, 0.7537], ["N", 0.186, 0.9977, 0.9361], ["N", 0.4511, 0.6431, 0.8963], ["N", 0.7481, 0.8608, 0.5358], ["Si", 0.8855, 0.952, 0.702], ["N", 0.0235, 0.9937, 0.7116], ["N", 0.0802, 0.0801, 0.6255], ["Si", 0.784, 0.5249, 0.7427], ["Si", 0.8708, 0.178, 0.6932], ["Si", 0.0125, 0.7913, 0.6561], ["N", 0.0149, 0.2136, 0.6924], ["N", 0.4437, 0.676, 0.8029], ["Si", 0.8085, 0.9316, 0.6309], ["N", 0.6687, 0.6241, 0.8236], ["N", 0.7867, 0.8771, 0.9407], ["Si", 0.5563, 0.2375, 0.5852], ["Si", 0.0151, 0.4087, 0.4982], ["N", 0.0945, 0.8511, 0.6174], ["N", 0.8911, 0.9592, 0.4912], ["N", 0.6918, 0.8501, 0.6155], ["N", 0.7059, 0.1963, 0.7956], ["N", 0.0115, 0.0982, 0.5457], ["Si", 0.285, 0.4573, 0.6616], ["N", 0.6335, 0.8877, 0.6937], ["Si", 0.3712, 0.5191, 0.901], ["Si", 0.9255, 0.6318, 0.8073], ["Si", 0.1304, 0.8715, 0.9172], ["N", 0.83, 0.1918, 0.5047], ["N", 0.3872, 0.4202, 0.6259], ["Si", 0.001, 0.5505, 0.9543], ["N", 0.4279, 0.8487, 0.4743], ["N", 0.5365, 0.3707, 0.5613], ["N", 0.1128, 0.5897, 0.574], ["N", 0.1988, 0.3336, 0.6702], ["Si", 0.0661, 0.5569, 0.6237], ["Si", 0.1918, 0.6277, 0.937], ["Si", 0.0848, 0.0915, 0.6789], ["N", 0.0666, 0.1368, 0.8728], ["N", 0.8605, 0.0958, 0.9095], ["N", 0.8075, 0.2988, 0.6737], ["Si", 0.1985, 0.1808, 0.8467], ["N", 0.1556, 0.3718, 0.7495], ["N", 0.6516, 0.1701, 0.5552], ["N", 0.7466, 0.4293, 0.9595], ["N", 0.2221, 0.171, 0.5321], ["Si", 0.9611, 0.0937, 0.5934], ["N", 0.969, 0.4299, 0.9775], ["N", 0.6605, 0.2729, 0.9005], ["N", 0.6315, 0.1584, 0.7041], ["N", 0.3825, 0.1244, 0.775], ["N", 0.4033, 0.9261, 0.7917], ["Si", 0.2571, 0.638, 0.5614], ["Si", 0.6371, 0.5525, 0.6932], ["N", 0.1149, 0.6231, 0.9821], ["N", 0.2391, 0.7648, 0.9216], ["N", 0.8379, 0.1322, 0.7413], ["Si", 0.1529, 0.1307, 0.9197], ["N", 0.0857, 0.4202, 0.8384], ["N", 0.5858, 0.6604, 0.6702], ["N", 0.0921, 0.7921, 0.6996], ["N", 0.9904, 0.4463, 0.7001], ["Si", 0.1999, 0.6965, 0.6865], ["N", 0.034, 0.3582, 0.5481], ["Si", 0.7811, 0.2311, 0.5514], ["N", 0.6298, 0.0223, 0.9004], ["Si", 0.0597, 0.6478, 0.5268], ["Si", 0.1162, 0.7851, 0.8259], ["Si", 0.7285, 0.5099, 0.843], ["N", 0.6564, 0.1391, 0.9742], ["N", 0.8955, 0.33, 0.8889], ["N", 0.4169, 0.2636, 0.6889], ["N", 0.0793, 0.5676, 0.9103], ["N", 0.3899, 0.5749, 0.5635], ["Si", 0.3144, 0.6154, 0.8183], ["N", 0.2686, 0.5581, 0.8642], ["Si", 0.1352, 0.8143, 0.5676], ["N", 0.7264, 0.5076, 0.8934], ["N", 0.3531, 0.4742, 0.7101], ["N", 0.0239, 0.8218, 0.9495], ["Si", 0.0823, 0.3375, 0.7061], ["N", 0.6435, 0.7945, 0.8753], ["Si", 0.3967, 0.25, 0.8982], ["N", 0.9113, 0.3885, 0.4624], ["Si", 0.708, 0.7611, 0.8287], ["Si", 0.4544, 0.0292, 0.602], ["N", 0.3166, 0.3458, 0.5459], ["N", 0.1563, 0.6053, 0.7256], ["N", 0.9448, 0.2664, 0.8079], ["N", 0.8257, 0.8944, 0.7456], ["N", 0.1978, 0.6972, 0.5165], ["N", 0.75, 0.3965, 0.7586], ["N", 0.2659, 0.2787, 0.817], ["Si", 0.6931, 0.1287, 0.7503], ["Si", 0.5619, 0.335, 0.8686], ["N", 0.2966, 0.5315, 0.9445], ["N", 0.2326, 0.0912, 0.6847], ["Si", 0.7419, 0.921, 0.4884], ["Si", 0.9241, 0.3572, 0.5832], ["Si", 0.0501, 0.0161, 0.8403], ["Si", 0.3479, 0.815, 0.6246], ["Si", 0.512, 0.6577, 0.581], ["N", 0.9545, 0.4478, 0.6219], ["N", 0.2329, 0.9421, 0.7427], ["N", 0.0847, 0.886, 0.8657], ["N", 0.4839, 0.7704, 0.6168], ["N", 0.6413, 0.5864, 0.744], ["Si", 0.602, 0.7902, 0.6532], ["N", 0.5982, 0.2862, 0.631], ["Si", 0.1355, 0.0615, 0.525], ["Si", 0.4082, 0.2415, 0.8043], ["Si", 0.7653, 0.3706, 0.9127], ["N", 0.3242, 0.964, 0.6196], ["Si", 0.9533, 0.2002, 0.9043], ["Si", 0.1836, 0.3876, 0.8012], ["N", 0.5819, 0.6506, 0.4658], ["Si", 0.4043, 0.4311, 0.5725], ["N", 0.1481, 0.3571, 0.4855], ["N", 0.5489, 0.0454, 0.6371], ["N", 0.9995, 0.7796, 0.5427], ["Si", 0.5715, 0.0736, 0.5271], ["Si", 0.7702, 0.9964, 0.9146], ["N", 0.6257, 0.5736, 0.5886], ["N", 0.0472, 0.8506, 0.7838], ["Si", 0.9382, 0.1017, 0.5029], ["N", 0.5716, 0.4071, 0.692], ["Si", 0.3627, 0.1974, 0.5382], ["Si", 0.6773, 0.8807, 0.7447], ["Si", 0.5814, 0.6572, 0.7838], ["N", 0.8698, 0.5068, 0.8287], ["N", 0.1769, 0.9501, 0.554], ["Si", 0.9433, 0.3762, 0.8392], ["Si", 0.3101, 0.9501, 0.6981], ["N", 0.4487, 0.1254, 0.5044], ["Si", 0.1004, 0.8913, 0.7371], ["N", 0.2694, 0.76, 0.5861], ["N", 0.6332, 0.7964, 0.7838], ["Si", 0.0103, 0.5891, 0.7129], ["N", 0.0089, 0.5589, 0.4922], ["Si", 0.8909, 0.8813, 0.5443], ["Si", 0.1764, 0.313, 0.533], ["Si", 0.6658, 0.2785, 0.6774], ["N", 0.9999, 0.6449, 0.6583], ["N", 0.4208, 0.8663, 0.8691], ["N", 0.2623, 0.1968, 0.8938], ["N", 0.4431, 0.3952, 0.8945], ["N", 0.468, 0.1914, 0.9382], ["N", 0.6301, 0.0121, 0.4842], ["Si", 0.9034, 0.8869, 0.7908], ["N", 0.6372, 0.4015, 0.8321], ["N", 0.4272, 0.1683, 0.5844], ["Si", 0.5181, 0.752, 0.4937], ["N", 0.6404, 0.6554, 0.9535], ["Si", 0.3801, 0.7727, 0.9073], ["Si", 0.6566, 0.3326, 0.7877], ["N", 0.7805, 0.5243, 0.6885], ["N", 0.5523, 0.7488, 0.5426], ["Si", 0.4761, 0.0151, 0.7614], ["N", 0.9205, 0.0233, 0.813]]}, "structure_after_r2scan": {"lattice_angstrom": [[11.771, 0.0, 0.0], [0.0, 11.771, 0.0], [0.0, 0.0, 32.984]], "sites_fractional": [["Al", 0.9936, 0.9825, 0.4437], ["In", 0.1782, 0.2372, 0.442], ["Al", 0.9522, 0.5265, 0.4427], ["In", 0.2679, 0.7657, 0.461], ["Al", 0.47, 0.0071, 0.4658], ["In", 0.7924, 0.2729, 0.4483], ["Al", 0.5248, 0.5472, 0.4347], ["In", 0.7088, 0.7637, 0.4367], ["As", 0.0843, 0.3899, 0.3946], ["As", 0.3644, 0.1295, 0.4106], ["As", 0.1182, 0.8552, 0.4069], ["As", 0.3632, 0.6292, 0.4016], ["As", 0.6135, 0.3695, 0.409], ["As", 0.8816, 0.1168, 0.3995], ["As", 0.5748, 0.898, 0.3949], ["As", 0.8566, 0.6465, 0.3963], ["Al", 0.994, 0.2454, 0.3549], ["In", 0.2488, 0.9983, 0.3602], ["Al", 0.0002, 0.7494, 0.3562], ["In", 0.2433, 0.4908, 0.3562], ["Al", 0.4902, 0.2447, 0.361], ["In", 0.7413, 0.992, 0.3564], ["Al", 0.4919, 0.746, 0.3563], ["In", 0.7408, 0.4897, 0.3565], ["As", 0.1142, 0.125, 0.3123], ["As", 0.3858, 0.375, 0.3123], ["As", 0.1142, 0.625, 0.3123], ["As", 0.3858, 0.875, 0.3123], ["As", 0.6142, 0.125, 0.3123], ["As", 0.8858, 0.375, 0.3123], ["As", 0.6142, 0.625, 0.3123], ["As", 0.8858, 0.875, 0.3123], ["Al", 0.0, 0.0, 0.2677], ["In", 0.25, 0.25, 0.2677], ["Al", 0.0, 0.5, 0.2677], ["In", 0.25, 0.75, 0.2677], ["Al", 0.5, 0.0, 0.2677], ["In", 0.75, 0.25, 0.2677], ["Al", 0.5, 0.5, 0.2677], ["In", 0.75, 0.75, 0.2677], ["As", 0.1142, 0.375, 0.223], ["As", 0.3858, 0.125, 0.223], ["As", 0.1142, 0.875, 0.223], ["As", 0.3858, 0.625, 0.223], ["As", 0.6142, 0.375, 0.223], ["As", 0.8858, 0.125, 0.223], ["As", 0.6142, 0.875, 0.223], ["As", 0.8858, 0.625, 0.223], ["Al", 0.0, 0.25, 0.1784], ["In", 0.25, 0.0, 0.1784], ["Al", 0.0, 0.75, 0.1784], ["In", 0.25, 0.5, 0.1784], ["Al", 0.5, 0.25, 0.1784], ["In", 0.75, 0.0, 0.1784], ["Al", 0.5, 0.75, 0.1784], ["In", 0.75, 0.5, 0.1784], ["As", 0.1142, 0.125, 0.1338], ["As", 0.3858, 0.375, 0.1338], ["As", 0.1142, 0.625, 0.1338], ["As", 0.3858, 0.875, 0.1338], ["As", 0.6142, 0.125, 0.1338], ["As", 0.8858, 0.375, 0.1338], ["As", 0.6142, 0.625, 0.1338], ["As", 0.8858, 0.875, 0.1338], ["Al", 0.998, 0.0064, 0.0893], ["In", 0.2601, 0.2403, 0.0908], ["Al", 0.0064, 0.4993, 0.0897], ["In", 0.2655, 0.7395, 0.0894], ["Al", 0.5031, 0.9934, 0.0882], ["In", 0.7546, 0.2418, 0.0887], ["Al", 0.5073, 0.497, 0.0877], ["In", 0.7514, 0.7479, 0.0903], ["As", 0.1325, 0.3693, 0.0475], ["As", 0.388, 0.1153, 0.0407], ["As", 0.1258, 0.8782, 0.0497], ["As", 0.4151, 0.6386, 0.0402], ["As", 0.6084, 0.3585, 0.0445], ["As", 0.9109, 0.1415, 0.0402], ["As", 0.6265, 0.8768, 0.0422], ["As", 0.8964, 0.6346, 0.0478], ["Al", 0.0223, 0.2973, 0.9898], ["In", 0.2394, 0.9996, 0.9984], ["Al", 0.0417, 0.7501, 0.0028], ["In", 0.2563, 0.5132, 0.0085], ["Al", 0.5207, 0.2079, 0.9931], ["In", 0.7554, 0.0237, 0.004], ["Al", 0.5512, 0.755, 0.9879], ["In", 0.8058, 0.447, 0.0177], ["Si", 0.4817, 0.3479, 0.653], ["Si", 0.6277, 0.8635, 0.5684], ["Si", 0.8588, 0.1672, 0.7943], ["N", 0.0474, 0.2119, 0.9452], ["N", 0.205, 0.5757, 0.6495], ["Si", 0.2347, 0.498, 0.7427], ["Si", 0.7393, 0.5656, 0.9421], ["Si", 0.1137, 0.5493, 0.8628], ["N", 0.2514, 0.7583, 0.8213], ["N", 0.8321, 0.0551, 0.668], ["Si", 0.8832, 0.786, 0.9426], ["N", 0.4657, 0.2297, 0.8525], ["N", 0.4379, 0.9992, 0.7126], ["N", 0.2672, 0.5066, 0.7918], ["N", 0.0732, 0.0855, 0.4757], ["N", 0.8693, 0.6426, 0.9478], ["Si", 0.2802, 0.0177, 0.7859], ["N", 0.2991, 0.8084, 0.6773], ["Si", 0.3871, 0.8152, 0.8211], ["N", 0.848, 0.7729, 0.8204], ["N", 0.1787, 0.0589, 0.8198], ["Si", 0.6562, 0.4565, 0.5723], ["N", 0.6171, 0.0125, 0.7637], ["N", 0.4924, 0.3306, 0.7732], ["N", 0.8827, 0.852, 0.6649], ["Si", 0.4519, 0.3732, 0.7259], ["Si", 0.6016, 0.1579, 0.9269], ["N", 0.533, 0.9745, 0.563], ["N", 0.879, 0.2203, 0.5927], ["N", 0.4942, 0.8241, 0.938], ["Si", 0.5446, 0.9037, 0.8937], ["Si", 0.1738, 0.9792, 0.6086], ["N", 0.8803, 0.9732, 0.5887], ["N", 0.0523, 0.6546, 0.8312], ["N", 0.7798, 0.3852, 0.5631], ["Si", 0.5619, 0.0291, 0.6863], ["Si", 0.8749, 0.4336, 0.6693], ["Si", 0.2814, 0.2231, 0.6816], ["Si", 0.573, 0.7023, 0.9115], ["N", 0.9087, 0.6091, 0.7549], ["N", 0.1781, 1.0, 0.9378], ["N", 0.4455, 0.6452, 0.8981], ["N", 0.7463, 0.8658, 0.5366], ["Si", 0.8833, 0.9538, 0.7028], ["N", 0.0206, 0.9966, 0.7129], ["N", 0.0782, 0.0832, 0.6266], ["Si", 0.7841, 0.5312, 0.7426], ["Si", 0.869, 0.1802, 0.6945], ["Si", 0.0116, 0.7947, 0.6566], ["N", 0.013, 0.2163, 0.6941], ["N", 0.438, 0.679, 0.8039], ["Si", 0.8069, 0.9349, 0.6317], ["N", 0.6631, 0.6273, 0.8242], ["N", 0.7824, 0.8837, 0.9434], ["Si", 0.5557, 0.2427, 0.5853], ["Si", 0.0157, 0.4131, 0.4994], ["N", 0.0946, 0.8537, 0.6184], ["N", 0.8882, 0.9629, 0.4917], ["N", 0.6901, 0.8526, 0.6167], ["N", 0.7025, 0.2035, 0.7959], ["N", 0.0098, 0.1, 0.5467], ["Si", 0.2837, 0.4602, 0.6626], ["N", 0.6312, 0.8927, 0.6953], ["Si", 0.3648, 0.5219, 0.9024], ["Si", 0.9203, 0.6352, 0.8086], ["Si", 0.1239, 0.8737, 0.9185], ["N", 0.8297, 0.1957, 0.5058], ["N", 0.3864, 0.4234, 0.6271], ["Si", 0.9947, 0.5512, 0.9553], ["N", 0.4226, 0.8547, 0.4773], ["N", 0.5363, 0.3767, 0.5626], ["N", 0.1122, 0.5942, 0.5751], ["N", 0.1969, 0.3371, 0.6715], ["Si", 0.0656, 0.5599, 0.6244], ["Si", 0.1859, 0.6294, 0.9379], ["Si", 0.0818, 0.094, 0.6798], ["N", 0.0599, 0.1384, 0.8738], ["N", 0.853, 0.0992, 0.9106], ["N", 0.8052, 0.3026, 0.6762], ["Si", 0.1925, 0.1837, 0.848], ["N", 0.1526, 0.3744, 0.7506], ["N", 0.6511, 0.1744, 0.556], ["N", 0.7389, 0.4319, 0.9608], ["N", 0.2203, 0.1753, 0.5343], ["Si", 0.9594, 0.097, 0.5941], ["N", 0.9631, 0.4321, 0.9797], ["N", 0.6532, 0.2766, 0.902], ["N", 0.6272, 0.1622, 0.7055], ["N", 0.3784, 0.1279, 0.7767], ["N", 0.3996, 0.9305, 0.7934], ["Si", 0.2567, 0.6436, 0.5629], ["Si", 0.6334, 0.5517, 0.6931], ["N", 0.1089, 0.6236, 0.9832], ["N", 0.2333, 0.7678, 0.9236], ["N", 0.8349, 0.1361, 0.7428], ["Si", 0.1455, 0.1322, 0.9207], ["N", 0.0803, 0.4228, 0.8399], ["N", 0.5816, 0.6705, 0.6764], ["N", 0.0884, 0.7929, 0.7013], ["N", 0.9869, 0.4499, 0.7021], ["Si", 0.1975, 0.6988, 0.6874], ["N", 0.0347, 0.3635, 0.5495], ["Si", 0.7806, 0.2353, 0.5521], ["N", 0.6232, 0.025, 0.9007], ["Si", 0.0571, 0.6535, 0.5282], ["Si", 0.1105, 0.7884, 0.8272], ["Si", 0.7226, 0.5131, 0.844], ["N", 0.6499, 0.1384, 0.9751], ["N", 0.8886, 0.3332, 0.89], ["N", 0.4133, 0.2667, 0.6899], ["N", 0.0732, 0.5685, 0.9114], ["N", 0.3891, 0.5791, 0.5649], ["Si", 0.3085, 0.6187, 0.8197], ["N", 0.2622, 0.5628, 0.866], ["Si", 0.1367, 0.8177, 0.5672], ["N", 0.7194, 0.5117, 0.8946], ["N", 0.3503, 0.4772, 0.7118], ["N", 0.0175, 0.8235, 0.9509], ["Si", 0.0799, 0.3409, 0.7069], ["N", 0.6396, 0.7977, 0.8766], ["Si", 0.3899, 0.2519, 0.8994], ["N", 0.9078, 0.3942, 0.4653], ["Si", 0.7032, 0.764, 0.8296], ["Si", 0.4531, 0.0334, 0.6031], ["N", 0.3157, 0.3497, 0.5476], ["N", 0.154, 0.6074, 0.7265], ["N", 0.9406, 0.27, 0.8095], ["N", 0.8225, 0.8975, 0.7469], ["N", 0.1945, 0.7082, 0.5192], ["N", 0.7387, 0.408, 0.7611], ["N", 0.2599, 0.2818, 0.8186], ["Si", 0.69, 0.1324, 0.7511], ["Si", 0.5546, 0.3389, 0.8702], ["N", 0.2912, 0.5344, 0.9462], ["N", 0.2297, 0.0932, 0.6863], ["Si", 0.7385, 0.9236, 0.4885], ["Si", 0.9241, 0.3608, 0.584], ["Si", 0.0455, 0.0177, 0.8411], ["Si", 0.346, 0.8186, 0.6267], ["Si", 0.5104, 0.6613, 0.5826], ["N", 0.9544, 0.4498, 0.6234], ["N", 0.2298, 0.9442, 0.7443], ["N", 0.0787, 0.8883, 0.867], ["N", 0.482, 0.7682, 0.6205], ["N", 0.6391, 0.5886, 0.7444], ["Si", 0.6012, 0.7972, 0.6546], ["N", 0.597, 0.2872, 0.6319], ["Si", 0.1345, 0.0656, 0.5259], ["Si", 0.4019, 0.2451, 0.8054], ["Si", 0.7578, 0.374, 0.9137], ["N", 0.3231, 0.968, 0.6216], ["Si", 0.9465, 0.2028, 0.9048], ["Si", 0.1774, 0.3901, 0.8023], ["N", 0.5763, 0.6556, 0.4677], ["Si", 0.4036, 0.4358, 0.5736], ["N", 0.1479, 0.3604, 0.4864], ["N", 0.5467, 0.0459, 0.6386], ["N", 0.9968, 0.7846, 0.5443], ["Si", 0.5709, 0.0771, 0.5282], ["Si", 0.7636, 0.9984, 0.9142], ["N", 0.6227, 0.5764, 0.5929], ["N", 0.0432, 0.8549, 0.7853], ["Si", 0.9368, 0.1042, 0.5037], ["N", 0.5681, 0.4095, 0.6925], ["Si", 0.3609, 0.2015, 0.5399], ["Si", 0.6745, 0.8854, 0.7458], ["Si", 0.5757, 0.6613, 0.7847], ["N", 0.8646, 0.5108, 0.8305], ["N", 0.1773, 0.9548, 0.5554], ["Si", 0.9378, 0.3803, 0.8406], ["Si", 0.3069, 0.9536, 0.6993], ["N", 0.4466, 0.1289, 0.5065], ["Si", 0.0976, 0.8939, 0.7381], ["N", 0.27, 0.7641, 0.5881], ["N", 0.6294, 0.7988, 0.7844], ["Si", 0.0089, 0.5943, 0.7133], ["N", 0.0091, 0.5633, 0.4937], ["Si", 0.889, 0.8865, 0.5449], ["Si", 0.176, 0.3176, 0.534], ["Si", 0.6638, 0.2799, 0.6779], ["N", 0.9999, 0.6475, 0.6595], ["N", 0.4149, 0.8681, 0.8701], ["N", 0.2548, 0.2001, 0.8954], ["N", 0.4358, 0.3974, 0.8964], ["N", 0.4614, 0.1922, 0.9394], ["N", 0.6263, 0.0142, 0.4853], ["Si", 0.8992, 0.8905, 0.7919], ["N", 0.6302, 0.405, 0.8339], ["N", 0.4262, 0.1736, 0.5863], ["Si", 0.5125, 0.7566, 0.4957], ["N", 0.6352, 0.6586, 0.955], ["Si", 0.3741, 0.7748, 0.9083], ["Si", 0.6459, 0.337, 0.7892], ["N", 0.7773, 0.527, 0.689], ["N", 0.5503, 0.7531, 0.5448], ["Si", 0.4727, 0.0187, 0.7629], ["N", 0.9152, 0.0267, 0.8144]]}, "definitions": "The barrier for holes is the channel's valence edge less the insulator's, and that for electrons is the insulator's conduction edge less the channel's. By our own rule, the glass's valence edge passes over one filled level for every 20 anions, which in oxides usually puts it 0.2 to 0.7 eV under the highest, and with nitrogen can put it further. Its conduction edge passes over up to as many empty levels that are spread over fewer than ten atoms.", "notes_on_the_results": {"why_null": "Most of this design's stacks have no gap, so charge can cross their interfaces and pin the line-up. The mean barriers are left null, as are those of each stack with no gap."}, "run_times": ["r²SCAN and HSE06 on the channel's crystal in our DFT code (8 atoms): 322 s on 16 vCPUs (Intel Xeon).", "melt, quench and vibrations of the glass with PET-MAD, 6 runs (133 atoms): 1,193 to 2,616 s each on 4 vCPUs (AMD EPYC, Intel Xeon).", "r²SCAN relaxation of the glass in our DFT code, 4 runs (133 atoms): 79 to 290 s each on 16 vCPUs (AMD EPYC, Intel Xeon).", "levels of the glass in our DFT code, once with HSE06 and twice with dielectric-dependent PBE0, 4 runs (133 atoms): 159 to 554 s each on 16 vCPUs (AMD EPYC).", "r²SCAN relaxation of the glass in our DFT code, with no result, 2 runs: 426 to 489 s each on 16 vCPUs (AMD EPYC, Intel Xeon).", "melt and quench of the insulator on the channel with PET-MAD, 10 runs (285 atoms): 745 to 1,672 s each on 16 vCPUs (AMD EPYC, Intel Xeon).", "r²SCAN relaxation of the stack in our DFT code, 10 runs (285 atoms): 226 to 497 s each on 16 vCPUs (AMD EPYC, Intel Xeon)."]}